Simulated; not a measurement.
{"formula": "Sr3Ni2O6", "space_group": "R-3c", "property": "electric field gradients and quadrupole couplings", "method": {"name": "r²SCAN+U (U = 2.4 eV on Ni)", "program": "our DFT code", "known_error": "In our tests on 74 crystals, none a known magnet or with a U, 83 quadrupole couplings lay typically 10% from the measured ones, but small ones can be far off, and in four salts with nearly degenerate d orbitals Fe's Mössbauer splittings were mostly 1.6 to 3 times too large."}, "notes": ["The gradients are for atoms at rest. Vzz is the tensor's principal value of largest size. A coupling is the size of eQVzz/h, for the isotope's tabulated quadrupole moment Q (Stone, IAEA, INDC(NDS)-0833, 2021). A site's number counts its element's sites in the structure's order.", "The gradients are those of the magnetic state, whose order, uneven filling of the orbitals or slight distortion can give a site a gradient or an asymmetry that the structure's symmetry forbids. Where it makes a site's atoms differ, the largest is given. An NQR line leaves out the hyperfine field of that order, which would split it.", "The remaining notes are on the crystal's structure and ground state.", "In our tests on oxides of divalent Mn or Ni, the gap in r²SCAN with a U was mostly too narrow, by up to 1.8 eV.", "r²SCAN+U can choose the wrong magnetic order, or give one to a crystal that really has none."], "caution": "Some of these results are doubtful; see the notes after them.", "values": {"sites": {"Sr": {"Vzz_1e21_V_per_m2": -7.34, "asymmetry": 0.62, "isotope": "87Sr", "quadrupole_coupling_size_MHz": 54.1, "highest_NQR_line_MHz": 8.74}, "Ni1": {"Vzz_1e21_V_per_m2": 5.18, "asymmetry": 0.0, "isotope": "61Ni", "quadrupole_coupling_size_MHz": 20.3, "highest_NQR_line_MHz": 10.1}, "Ni2": {"Vzz_1e21_V_per_m2": 1.26, "asymmetry": 0.0, "isotope": "61Ni", "quadrupole_coupling_size_MHz": 4.92, "highest_NQR_line_MHz": 2.46}, "O": {"Vzz_1e21_V_per_m2": 10.3, "asymmetry": 0.52, "Vzz_axis": "towards a neighbouring Ni", "isotope": "17O", "quadrupole_coupling_size_MHz": 6.38, "highest_NQR_line_MHz": 1.83}}}, "structure": {"cell": {"a": 9.486, "c": 10.777}, "sites": [["Sr", "18e", 0.3663, 0, 0.25], ["Ni", "6a", 0, 0, 0.25], ["Ni", "6b", 0, 0, 0], ["O", "36f", 0.0252, 0.1691, 0.3917]], "relaxed_in": "r²SCAN+U (U = 2.4 eV on Ni)", "starting_structure": "a guess, made by putting other elements into another crystal's structure, and relaxing or resizing it with learned potentials"}, "ground_state": {"method": "r²SCAN+U", "program": "our DFT code", "energy_above_hull_meV_per_atom": 0, "magnetic_order": "ferromagnetic", "kind_of_order_is_decided_in_this_method": false}, "notes_on_the_results": {"notes": ["By Löwdin's projections, O's p orbital along the axis of Vzz holds 1.49 electrons, and the two across it 1.75 each on average. These counts move charge from anions to cations, so they compare only between sites with like neighbours, and to about 0.03 electron. They can explain a change of tens of percent in a gradient, but no smaller one.", "The gradient at Ni1 and Ni2 is less sure than the known error says. In our repeats of gradients over 0.3 × 10²¹ V/m² that passed our other checks, our DFT code's and VASP's sizes differed by over a quarter at 17 of 48 sites of Ni and 12 of 44 of Ir, against 4% of all others.", "The remaining notes are on the crystal's structure and ground state.", "The magnetic order is undecided, since the lowest states are too close to rank with confidence.", "The gap depends on the order: in r²SCAN+U and on the same k-points, another state, with opposed spins and no net moment, has a gap that is 0.06 eV wider."]}, "run_times": {"this_property": ["Our DFT code, r²SCAN+U single point with electric field gradients (22 atoms, 128 k-points, spin-polarised): 21 s on 16 vCPUs (AMD EPYC).", "Our DFT code, r²SCAN+U single point (22 atoms, 128 k-points, spin-polarised): 31 s on 16 vCPUs (Intel Xeon).", "Together these used 14 vCPU-minutes."]}}